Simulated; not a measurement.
{"formula": "TlNpTiCl6", "space_group": "P-31c", "property": "Mössbauer parameters", "of": {"nucleus": "237Np"}, "method": {"name": "r²SCAN", "program": "dft", "known_error": "In our tests its isomer shifts missed 6 measured ones by 6 mm/s on average, of a range of 92."}, "notes": ["The parameters are for atoms at rest. They are calculated with harder PAW data than usual. Velocities are for the γ ray of 59.54 keV. They are calculated without the U, on the structure and in the magnetic order that r²SCAN+U gave. The coupling is eQVzz, for the ground level's tabulated quadrupole moment Q of +3886 mb (Stone, IAEA, INDC(NDS)-0833, 2021).", "The isomer shift is against NpAl₂, from the density at the nucleus by a straight line that is fitted to the measured shifts of 6 sites. So few sites, of which only one is in a metal, make the known error itself unsure. The one of Np(VI) was missed by 16 mm/s when it was left out of the fit. We haven't compared this nucleus's calculated couplings with measured ones.", "Spin–orbit coupling is left out, which can move the gradients at and beside Tl and Np. In our tests it moved some heavy elements' by next to nothing, and Bi's in Bi₂Se₃ by over half.", "The gradients are those of the magnetic state, whose order, uneven filling of the orbitals or slight distortion can give a site a gradient or an asymmetry that the structure's symmetry forbids.", "The remaining notes are on the crystal's structure and ground state.", "The ground state's moments on neptunium are the spins alone, without the orbital moments that spin–orbit coupling brings. The real moments on neptunium, and their order, may be quite different, or they may vanish.", "In our tests on five chlorides and bromides, the gap in r²SCAN with a U was up to 1.5 eV too narrow.", "r²SCAN+U can choose the wrong magnetic order, or give one to a crystal that really has none."], "caution": "The crystal's structure or ground state is in some doubt; see the notes after the results.", "structure": {"cell": {"a": 6.94, "c": 13.874}, "sites": [["Tl", "2b", 0, 0, 0], ["Np", "2c", "1/3", "2/3", 0.25], ["Ti", "2d", "2/3", "1/3", 0.25], ["Cl", "12i", 0.0202, 0.3723, 0.6433]], "relaxed_in": "r²SCAN+U (U = 1 eV on Np and 1.4 eV on Ti)", "starting_structure": "a calculated one from the Alexandria database"}, "values": {"sites": {"Np": {"isomer_shift_mm_per_s": 30, "quadrupole_coupling_mm_per_s": null}}}, "ground_state": {"method": "r²SCAN+U", "program": "dft", "energy_above_hull_meV_per_atom": 50, "magnetic_order": "antiferromagnetic", "kind_of_order_is_decided_in_this_method": false}, "notes_on_the_results": {"notes": ["At Np the calculation gives a quadrupole coupling eQVzz of +27.01 mm/s, from Vzz = +13.8 at 50° to its shortest bond (to Cl) and η = 0.96, with Vzz in 10²¹ V/m².", "No quadrupole coupling is given as a value, since the f shell may be partly filled, and this calculation can't be relied on for which of its orbitals are filled.", "No hyperfine field is given, since at Np it usually comes mostly from the 5f electrons' orbital moment, which needs spin–orbit coupling.", "The remaining notes are on the crystal's structure and ground state.", "The magnetic order is undecided, since the lowest states are too close to rank with confidence.", "The gap depends on the order: in r²SCAN+U and on the same k-points, another state, with a net moment of 2.0 μB per formula unit, has a gap that is 0.05 eV narrower.", "An order of the f orbitals strains the crystal by up to 1.0% and shifts atoms by up to 0.06 Å, which is averaged out in the structure that is given.", "The electrons with a U may settle in several states, and this is the lowest that a search found in this cell. An order of f orbitals can distort a crystal far more here than it really does."]}, "run_times": {"this_property": ["r²SCAN single point (18 atoms, 16 k-points, spin-polarised): 3.5 min on 4 vCPUs (Intel Xeon).", "r²SCAN single point (18 atoms, 75 k-points, spin-polarised): 2.5 min on 16 vCPUs (Intel Xeon).", "r²SCAN single point with electric field gradients (18 atoms, 75 k-points, spin-polarised, 800 eV cutoff): 5.9 min on 16 vCPUs (Intel Xeon).", "Together these used 2.5 vCPU-hours."]}}